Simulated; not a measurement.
{"formula": "SrCaLaSbO6", "space_group": "Pc", "property": "dielectric response", "method": {"name": "r²SCAN perturbation theory, at 0 K", "program": "dft", "known_error": "In our tests against measurements, in r²SCAN, electronic permittivities of main-group and closed-shell compounds were typically 4% too high (65 crystals), and static ones under 20 were 4% off (85, mostly measured at room temperature)."}, "notes": ["The indices and the reflectance, at normal incidence, hold well below the gap and above the vibrations, and the polarisability is by Clausius and Mossotti's relation. A single permittivity is a mean over directions, and the single index and the reflectance follow from the mean electronic permittivity. The principal indices are listed lowest first, and the birefringence is their spread.", "Tensors have x along a and y in the plane of a and b, and a Born tensor is that of the atom at its site's listed position, with a row for each direction of the field. An element's sites are numbered in the structure's order.", "The listed frequencies are harmonic, at Γ and transverse, with each degenerate set given once. Stability away from Γ wasn't calculated.", "The static permittivity is for a cell that keeps its shape, so it leaves out any part from a piezoelectric strain.", "The values leave out spin–orbit coupling.", "The remaining notes are on the crystal's structure and ground state.", "The gap in r²SCAN is typically 20 to 30% too narrow, by our tests."], "values": {"static_permittivity": 16.9, "electronic_permittivity": 3.81, "ionic_permittivity": 13.1, "refractive_index": 1.95, "principal_refractive_indices": [1.938, 1.955, 1.964], "birefringence": 0.026, "reflectance_below_the_gap": 0.104, "electronic_polarisability_Å3_per_formula_unit": 16.3, "static_permittivity_tensor": [[16.6, 0, 0.7], [0, 15.8, 0], [0.7, 0, 18.3]], "electronic_permittivity_tensor": [[3.85, 0, -0.02], [0, 3.82, 0], [-0.02, 0, 3.76]], "born_charges_e": [{"site": "Sr", "mean": 2.47, "tensor": [[2.55, -0.12, -0.03], [-0.03, 2.49, 0.04], [0.02, 0.06, 2.37]]}, {"site": "Ca", "mean": 2.56, "tensor": [[2.53, -0.14, 0.17], [0.01, 2.6, 0.09], [-0.06, 0.11, 2.53]]}, {"site": "La", "mean": 4.1, "tensor": [[4.24, -0.23, -0.18], [-0.23, 4.15, -0.02], [0.03, 0.18, 3.91]]}, {"site": "Sb", "mean": 4.51, "tensor": [[4.52, -0.07, 0.03], [-0.23, 4.47, -0.14], [-0.22, 0.01, 4.53]]}, {"site": "O1", "mean": -2.32, "tensor": [[-2.68, -0.26, -0.36], [-0.24, -1.74, 0.05], [-0.29, 0.03, -2.55]]}, {"site": "O2", "mean": -2.26, "tensor": [[-1.9, -0.21, -0.12], [-0.19, -2.26, 0.19], [-0.11, 0.17, -2.61]]}, {"site": "O3", "mean": -2.29, "tensor": [[-2.52, -0.19, 0.32], [-0.2, -2.31, -0.19], [0.38, -0.21, -2.05]]}, {"site": "O4", "mean": -2.22, "tensor": [[-2.3, -0.26, 0.34], [-0.25, -2.35, -0.01], [0.37, 0.01, -2.02]]}, {"site": "O5", "mean": -2.31, "tensor": [[-2.04, -0.21, -0.01], [-0.31, -2.83, 0.53], [0, 0.54, -2.06]]}, {"site": "O6", "mean": -2.23, "tensor": [[-2.4, -0.28, -0.16], [-0.26, -2.23, 0.19], [-0.13, 0.17, -2.06]]}], "infrared_active_frequencies_cm-1": [85, 100, 104, 107, 114, 118, 125, 128, 135, 143, 149, 151, 157, 159, 166, 171, 188, 208, 215, 232, 241, 250, 261, 264, 268, 270, 275, 282, 290, 292, 298, 322, 341, 345, 351, 361, 369, 374, 395, 404, 411, 411, 424, 450, 485, 521, 534, 537, 577, 580, 584, 588, 605, 606, 625, 682, 684], "permittivity_that_each_adds": [0.12, 0.02, 0.02, 1.08, 0.28, 0.36, 0.26, 0.89, 0.0, 0.02, 0.34, 1.02, 0.52, 1.78, 0.63, 0.12, 0.01, 0.0, 0.02, 0.25, 0.02, 0.16, 0.63, 0.06, 0.53, 0.11, 0.02, 0.17, 0.02, 0.09, 0.03, 0.01, 0.09, 0.93, 0.4, 0.63, 0.74, 0.01, 0.04, 0.01, 0.0, 0.02, 0.0, 0.0, 0.0, 0.0, 0.0, 0.0, 0.06, 0.2, 0.02, 0.17, 0.02, 0.15, 0.0, 0.0, 0.0], "other_optical_frequencies_cm-1": [], "highest_polar_longitudinal_frequency_cm-1": 688}, "structure": {"cell": {"a": 5.767, "b": 5.931, "c": 10.051, "beta": 124.88}, "sites": [["Sr", "2a", 0, 0.2077, 0], ["Ca", "2a", 0.2615, 0.2449, 0.7501], ["La", "2a", 0.5228, 0.3019, 0.4978], ["Sb", "2a", 0.7616, 0.2488, 0.2505], ["O", "2a", 0.0984, 0.2163, 0.4804], ["O", "2a", 0.4425, 0.291, 0.0194], ["O", "2a", 0.5315, 0.0674, 0.3018], ["O", "2a", 0.6254, 0.481, 0.8066], ["O", "2a", 0.878, 0.0326, 0.6934], ["O", "2a", 0.9918, 0.4433, 0.2071]], "relaxed_in": "r²SCAN", "starting_structure": "a calculated one from the Alexandria database"}, "ground_state": {"method": "r²SCAN", "program": "dft", "energy_above_hull_meV_per_atom": 0, "magnetic_order": "none"}, "notes_on_the_results": {"notes": ["Of the 13.1 that the ions add to the mean permittivity, 1.78 comes from the vibration at 159 cm⁻¹ (kinetic energy 32% Sr, 27% O, 19% Sb and 17% La) and 1.08 from that at 107 cm⁻¹ (29% O, 27% La, 26% Sr and 18% Sb). The lowest vibration that adds 0.1 or more is at 85 cm⁻¹ (37% La, 29% Sr, 17% Sb and 16% O), and adds 0.12. The polar vibrations' mean frequency, weighted by what each adds and taken over inverse squares, is 167 cm⁻¹.", "The lowest optical vibration's kinetic energy is 37% La, 29% Sr, 17% Sb and 16% O, and the highest one's 100% O."]}, "run_times": {"this_property": ["r²SCAN DFPT Γ-point phonons, permittivity and Born charges with their ground state (20 atoms, 36 k-points, further k-points of its own for the field's response): 54 s on 16 vCPUs (AMD EPYC)."]}}